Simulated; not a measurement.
{"material": "amorphous SiO₂/largely crystalline HfO₂ with an oxide layer of 75% Sc and 25% Ta", "family": "dipole layers between amorphous silica and largely crystalline hafnia", "design": {"dopant": "Ta", "codopant": "Sc", "share": 75}, "added_cations_1e14_per_cm2": {"Sc": 5.44, "Ta": 1.81}, "method": "Learned potentials made this structure. NEP89 quenched the two films, and PET-MAD relaxed them, and then, with every mass set to 25 u, melted the middle of the stack at 5000 K, held it at 3200 K for 4.5 ps, cooled it to 1400 K in 9 ps and then to 100 K, and relaxed it. r²SCAN at 500 eV (PAW, Γ point, dipole correction) then relaxed it for up to 12 steps, towards 0.12 eV/Å. Atoms tagged 0 stayed where the potentials put them, and those tagged 2 moved as one body. The undoped stacks' and crystalline oxides' values were calculated beforehand in the DFT code, with the same PAW files. A threshold shift is the vacuum step of a blank, which is the same stack with a layer of HfO₂, less this stack's.", "check_against_measurements": "This method missed its check: for six elements, differences between mean shifts were 0.32 V off, where 0.25 was allowed and predicting no change gives 0.44. That supports a large change's direction, and not its size. The other quantities are unchecked. Measured with Sc alone, in other stacks: −0.05 V for a whole film of its oxide, with fixed charge taken out (Adachi et al., ECS Transactions 11(4), 157, 2007).", "limits": "There is no silicon channel, gate metal or fixed charge, and the layer was put at the interface by hand. The potentials have no explicit long-range electrostatics. PET-MAD's energies favour large dipoles more than r²SCAN's do, so it probably exaggerates differences between layers. The slab's free faces can set its gap. The melt's height is fixed by an assumed volume for each oxide, which the added thickness mostly repeats.", "note": "This is one small glass. Its step scatters from glass to glass by 0.6 to 1.2 V, depending on the layer, so only the mean of many is a prediction. A state's shares are as the DFT code divides it among the atoms, and another division would give other shares.", "zero_of_the_shifts": "The blank only adds HfO₂ to HfO₂, which should shift nothing, yet its vacuum step lies 0.26 ± 0.05 V from that of the stack with no layer, for an unknown cause. So the zero of these shifts is unsure by about that much, and those from the blank were mostly more negative than the measured ones. This layer's mean shift is negative from the blank and positive from the stack with no layer, so the calculation doesn't show which way it moves a threshold.", "threshold_shift_of_all_cells_V": {"mean": -0.131, "standard_error": 0.081, "cells": 126, "mean_from_the_stack_with_no_layer": 0.129}, "r2SCAN": {"vacuum_step_hafnia_less_silica_eV": -2.914, "slab_gap_eV": 3.335, "highest_filled_state_shares": {"O": 0.95, "Si": 0.03, "Hf": 0.0, "Sc": 0.01, "Ta": 0.0}, "lowest_empty_state_shares": {"O": 0.39, "Si": 0.0, "Hf": 0.26, "Sc": 0.08, "Ta": 0.27}, "threshold_shift_V": 1.234, "largest_force_left_eV_per_angstrom": 0.106, "dopants": {"Sc": {"effective_coordination_number": 4.92, "oxygen_bond_angstrom": 2.066, "share_of_its_oxygens_on_Si": 0.38, "share_of_its_oxygens_on_Hf": 0.58}, "Ta": {"effective_coordination_number": 4.23, "oxygen_bond_angstrom": 1.88, "share_of_its_oxygens_on_Si": 0.44, "share_of_its_oxygens_on_Hf": 0.44}}, "Si_O_Si_bridges": 40, "oxygens_on_one_Si": 16, "O_O_bonds": 0}, "structure_from_the_learned_potentials": {"cell_angstrom": [10.5, 10.5, 29.0], "elements": "O O Si O O Si O Si Si O O O Si O O O O O O O O O O Si O O O O O Si Si O Si Si O O O O Si O O O O Si Si O Si Si Si O O Si Si O Si O O O Si O O O Si O Si O O Si O O O Si O O Hf O O O Hf O Hf O O O O O O Hf O O Hf O O O O O Hf O Hf O Hf O Hf O Hf Hf O Hf Hf Hf O Hf O O Hf O O Hf O Hf O Hf O O O O O O O O Hf Hf O Hf O O O O Hf O Hf O O O Sc O O Ta Ta O Sc O O O O O Sc O O Sc O O O O Sc Sc", "tags": "1011100100000111101111000110011001011110001000101000001011010010000110101212212112111221121111211222112222122221212121221122122111121112222112121111111111111111111111", "positions_angstrom": [[1.964, 9.184, 10.287], [4.267, 9.809, 8.778], [2.657, 0.973, 11.964], [2.661, 0.075, 15.181], [7.451, 8.597, 11.756], [1.011, 0.326, 6.731], [6.202, 9.382, 6.858], [8.324, 9.119, 13.061], [4.406, 6.244, 7.2], [1.91, 1.123, 5.629], [3.037, 5.492, 7.59], [6.726, 3.792, 5.17], [10.164, 8.204, 6.618], [1.062, 6.352, 10.061], [7.849, 8.501, 14.473], [1.931, 2.589, 15.542], [8.792, 4.176, 10.996], [7.624, 4.59, 7.588], [1.1, 0.696, 12.155], [9.877, 8.579, 12.825], [4.481, 1.919, 15.59], [2.992, 1.073, 10.347], [8.337, 10.475, 7.848], [10.288, 6.881, 9.16], [7.386, 8.302, 8.897], [2.057, 4.032, 9.385], [9.186, 9.829, 10.315], [5.408, 3.419, 7.452], [9.9, 5.67, 8.154], [0.569, 2.575, 16.397], [8.137, 1.818, 13.028], [10.489, 1.35, 7.436], [3.357, 1.663, 6.156], [1.708, 4.97, 10.66], [8.288, 2.269, 6.516], [3.109, 1.968, 13.222], [2.937, 5.365, 11.701], [10.266, 1.187, 16.192], [8.23, 8.537, 10.3], [9.252, 4.658, 5.666], [2.946, 2.609, 7.437], [0.332, 9.541, 6.005], [7.13, 2.31, 14.163], [2.288, 4.052, 7.765], [7.985, 3.82, 6.198], [8.599, 2.178, 9.152], [7.888, 2.992, 10.367], [4.647, 9.438, 7.237], [2.779, 10.214, 9.366], [0.233, 6.815, 5.983], [1.908, 10.267, 7.955], [6.268, 4.406, 8.441], [8.918, 1.454, 7.755], [4.84, 5.424, 5.834], [3.083, 1.657, 14.849], [10.433, 8.205, 8.232], [9.711, 5.507, 13.212], [6.524, 3.733, 9.856], [7.622, 9.087, 7.512], [9.19, 7.202, 10.301], [4.16, 0.255, 6.384], [5.475, 5.844, 8.408], [9.788, 4.182, 12.299], [4.175, 7.852, 6.99], [10.364, 5.351, 6.621], [8.543, 8.26, 6.459], [1.026, 4.237, 6.764], [3.18, 5.884, 13.214], [3.8, 7.39, 13.118], [4.233, 2.712, 5.24], [7.483, 1.97, 11.541], [5.255, 3.833, 5.855], [8.126, 0.507, 19.521], [6.709, 0.664, 23.77], [7.136, 2.343, 19.688], [6.712, 4.163, 23.78], [1.458, 0.662, 23.77], [0.295, 9.405, 17.936], [2.753, 9.404, 23.401], [1.744, 8.527, 14.32], [6.979, 5.893, 19.664], [9.479, 2.412, 22.011], [5.546, 9.442, 18.08], [5.254, 5.876, 18.364], [5.734, 2.248, 18.183], [9.15, 7.664, 23.822], [6.757, 5.91, 21.818], [4.452, 3.918, 18.461], [5.632, 4.047, 20.131], [6.754, 9.414, 21.813], [1.706, 5.962, 19.817], [3.628, 10.179, 12.387], [2.879, 7.573, 19.564], [5.572, 7.719, 20.064], [6.758, 2.42, 21.816], [0.67, 2.631, 18.069], [4.326, 0.632, 18.623], [1.506, 5.908, 21.818], [2.756, 2.408, 23.404], [6.71, 7.665, 23.771], [7.001, 9.272, 19.655], [0.442, 0.69, 20.115], [8.005, 9.41, 23.396], [4.226, 9.406, 22.011], [0.092, 0.662, 22.296], [8.006, 2.41, 23.4], [8.127, 4.141, 19.926], [8.006, 5.91, 23.403], [2.754, 5.905, 23.406], [0.091, 7.66, 22.297], [3.899, 7.658, 23.828], [1.615, 8.975, 16.326], [3.904, 4.156, 23.83], [7.383, 0.484, 16.397], [5.34, 7.658, 22.3], [0.365, 7.716, 20.119], [4.228, 5.908, 22.017], [8.969, 0.467, 17.583], [1.457, 7.657, 23.773], [0.094, 4.161, 22.301], [2.937, 0.574, 20.074], [1.558, 9.51, 19.664], [9.15, 0.658, 23.821], [9.477, 9.412, 22.005], [8.405, 5.849, 18.112], [3.898, 0.652, 23.824], [1.508, 2.418, 21.817], [2.935, 9.658, 17.963], [0.338, 4.132, 20.158], [3.22, 2.281, 18.272], [4.354, 7.776, 18.191], [5.345, 4.16, 22.304], [2.897, 4.322, 19.7], [1.752, 2.35, 19.738], [5.647, 0.612, 20.176], [4.23, 2.41, 22.017], [1.504, 9.409, 21.814], [9.154, 4.159, 23.824], [5.34, 0.658, 22.298], [8.126, 7.605, 19.934], [9.606, 4.199, 18.436], [1.461, 4.16, 23.778], [6.119, 4.261, 16.368], [9.478, 5.911, 22.014], [6.724, 9.062, 15.966], [8.161, 8.988, 17.77], [8.473, 2.504, 18.004], [4.927, 5.533, 15.893], [3.571, 9.106, 13.861], [0.205, 7.374, 16.03], [0.342, 9.638, 11.304], [5.084, 9.436, 14.85], [5.53, 7.272, 16.295], [4.388, 5.181, 14.121], [10.45, 4.096, 16.299], [0.764, 4.095, 11.627], [6.392, 2.214, 15.896], [9.462, 2.786, 13.092], [2.81, 7.415, 16.731], [0.082, 7.086, 13.962], [8.464, 0.232, 13.186], [3.403, 4.864, 16.82], [0.584, 5.843, 18.181], [1.861, 5.843, 14.196], [1.436, 5.694, 16.265], [9.543, 7.563, 18.374]]}, "structure_after_r2SCAN": {"cell_angstrom": [10.5, 10.5, 29.0], "elements": "O O Si O O Si O Si Si O O O Si O O O O O O O O O O Si O O O O O Si Si O Si Si O O O O Si O O O O Si Si O Si Si Si O O Si Si O Si O O O Si O O O Si O Si O O Si O O O Si O O Hf O O O Hf O Hf O O O O O O Hf O O Hf O O O O O Hf O Hf O Hf O Hf O Hf Hf O Hf Hf Hf O Hf O O Hf O O Hf O Hf O Hf O O O O O O O O Hf Hf O Hf O O O O Hf O Hf O O O Sc O O Ta Ta O Sc O O O O O Sc O O Sc O O O O Sc Sc", "tags": "1011100100000111101111000110011001011110001000101000001011010010000110101212212112111221121111211222112222122221212121221122122111121112222112121111111111111111111111", "positions_angstrom": [[1.966, 9.134, 10.248], [4.267, 9.809, 8.778], [2.731, 0.835, 11.9], [2.673, -0.243, 14.957], [7.409, 8.491, 11.713], [1.011, 0.326, 6.731], [6.202, 9.382, 6.858], [8.335, 8.959, 12.985], [4.406, 6.244, 7.2], [1.91, 1.123, 5.629], [3.037, 5.492, 7.59], [6.726, 3.792, 5.17], [10.164, 8.204, 6.618], [1.04, 6.322, 10.086], [7.939, 8.223, 14.361], [1.891, 2.237, 15.354], [8.703, 4.097, 11.024], [7.624, 4.59, 7.588], [1.194, 0.549, 12.213], [9.889, 8.459, 12.712], [4.461, 1.543, 15.563], [2.97, 1.041, 10.297], [8.337, 10.475, 7.848], [10.288, 6.881, 9.16], [7.386, 8.302, 8.897], [1.942, 3.953, 9.338], [9.152, 9.816, 10.334], [5.408, 3.419, 7.452], [9.9, 5.67, 8.154], [0.478, 2.143, 16.101], [8.124, 1.647, 12.938], [10.489, 1.35, 7.436], [3.357, 1.663, 6.156], [1.642, 4.888, 10.599], [8.288, 2.269, 6.516], [3.258, 1.79, 13.147], [2.979, 5.148, 11.515], [10.189, 0.759, 15.858], [8.216, 8.513, 10.281], [9.252, 4.658, 5.666], [2.946, 2.609, 7.437], [0.332, 9.541, 6.005], [7.152, 2.168, 14.092], [2.288, 4.052, 7.765], [7.985, 3.82, 6.198], [8.599, 2.178, 9.152], [7.82, 2.924, 10.353], [4.647, 9.438, 7.237], [2.777, 10.178, 9.336], [0.233, 6.815, 5.983], [1.908, 10.267, 7.955], [6.268, 4.406, 8.441], [8.918, 1.454, 7.755], [4.84, 5.424, 5.834], [3.11, 1.348, 14.725], [10.433, 8.205, 8.232], [9.605, 5.28, 13.262], [6.477, 3.69, 9.847], [7.622, 9.087, 7.512], [9.193, 7.192, 10.294], [4.16, 0.255, 6.384], [5.475, 5.844, 8.408], [9.734, 4.017, 12.277], [4.175, 7.852, 6.99], [10.364, 5.351, 6.621], [8.543, 8.26, 6.459], [1.026, 4.237, 6.764], [3.218, 5.644, 13.022], [3.851, 7.139, 12.916], [4.233, 2.712, 5.24], [7.423, 1.849, 11.483], [5.255, 3.833, 5.855], [8.074, 0.085, 19.245], [6.65, 0.198, 23.459], [7.074, 1.908, 19.399], [6.653, 3.698, 23.468], [1.398, 0.196, 23.459], [0.266, 9.003, 17.657], [2.694, 8.939, 23.09], [1.764, 8.228, 14.071], [6.905, 5.449, 19.348], [9.42, 1.946, 21.7], [5.515, 9.027, 17.81], [5.129, 5.455, 18.098], [5.666, 1.796, 17.939], [9.091, 7.198, 23.511], [6.698, 5.445, 21.507], [4.369, 3.464, 18.139], [5.562, 3.6, 19.821], [6.694, 8.948, 21.502], [1.644, 5.508, 19.498], [3.723, 10.017, 12.222], [2.797, 7.13, 19.277], [5.517, 7.288, 19.772], [6.699, 1.955, 21.505], [0.543, 2.134, 17.782], [4.267, 0.199, 18.328], [1.446, 5.442, 21.507], [2.696, 1.942, 23.093], [6.65, 7.199, 23.46], [6.965, 8.838, 19.362], [0.367, 0.231, 19.828], [7.946, 8.945, 23.085], [4.166, 8.941, 21.7], [0.032, 0.196, 21.985], [7.947, 1.944, 23.089], [8.06, 3.709, 19.625], [7.947, 5.445, 23.092], [2.695, 5.44, 23.094], [0.032, 7.195, 21.986], [3.84, 7.192, 23.517], [1.616, 8.564, 16.066], [3.844, 3.691, 23.519], [7.346, 0.077, 16.184], [5.281, 7.193, 21.989], [0.29, 7.258, 19.812], [4.169, 5.443, 21.706], [8.954, 0.042, 17.316], [1.398, 7.192, 23.462], [0.035, 3.696, 21.99], [2.869, 0.12, 19.774], [1.505, 9.056, 19.368], [9.091, 0.193, 23.51], [9.418, 8.946, 21.694], [8.327, 5.413, 17.8], [3.839, 0.187, 23.512], [1.449, 1.952, 21.506], [2.909, 9.202, 17.685], [0.263, 3.672, 19.848], [3.133, 1.838, 18.004], [4.299, 7.37, 17.93], [5.286, 3.695, 21.993], [2.82, 3.879, 19.393], [1.665, 1.904, 19.428], [5.584, 0.156, 19.887], [4.171, 1.945, 21.706], [1.445, 8.943, 21.503], [9.094, 3.693, 23.513], [5.28, 0.193, 21.987], [8.06, 7.145, 19.629], [9.526, 3.767, 18.123], [1.402, 3.695, 23.467], [5.994, 3.861, 16.249], [9.419, 5.445, 21.703], [6.691, 8.667, 15.778], [8.138, 8.567, 17.516], [8.362, 2.084, 17.682], [4.868, 5.17, 15.695], [3.597, 8.863, 13.631], [0.2, 7.015, 15.798], [0.344, 9.596, 11.256], [5.081, 9.12, 14.669], [5.526, 6.893, 16.096], [4.389, 4.874, 13.905], [10.346, 3.654, 16.029], [0.706, 4.053, 11.605], [6.41, 1.845, 15.786], [9.485, 2.564, 12.988], [2.798, 6.974, 16.442], [0.056, 6.879, 13.749], [8.412, 0.065, 13.142], [3.307, 4.447, 16.541], [0.513, 5.392, 17.87], [1.862, 5.58, 13.95], [1.379, 5.253, 15.943], [9.498, 7.113, 18.058]]}, "run_times": ["melt and quench of 2 cells with the learned potential PET-MAD, 64 runs (166 atoms): 2,144 to 5,477 s each on 4 vCPUs (AMD EPYC, Intel Xeon).", "r²SCAN relaxation, 127 runs (166 atoms): 121 to 1,001 s each on 16 vCPUs (AMD EPYC, Intel Xeon).", "HSE06 single point, 4 runs (166 atoms): 422 to 528 s each on 16 vCPUs (AMD EPYC)."]}